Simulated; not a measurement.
{"film": "amorphous Ga–Zn oxide (Ga:Zn = 1:5)", "defect": "one added H", "series": "Added H atoms in amorphous Ga–Zn oxide (Ga:Zn = 1:5), from site to site", "method": "Plane-wave PAW DFT in our DFT code, at the one k-point (¼, ¼, ¼) and at the film's own fixed lattice. r²SCAN found the structures, with the middle of a smooth cutoff at 330 eV in the searches and then at 540 eV. HSE06, DD-PBE0 and HISS are single points at those structures, at 510 eV. DD-PBE0 has 1/ε∞ = 0.288 of exact exchange, by the film's calculated ε∞, and HISS is a double range-separated hybrid. An even number of electrons was relaxed without spin, and then tested for a lower magnetic state in r²SCAN, but in the hybrids only at saddles with a narrow gap. \"HSE06, relaxed\" is no single point, but has each structure converged again in HSE06. At each charge DFT relaxed starting structures about the site, and for a full shell that stayed there a learned potential proposed more. The lowest form at the site was taken, which needn't be the lowest in the cell. Where hops were searched, it then settled, step by step, into any lower minimum that it reaches with its electrons kept, either over less than 0.2 eV or, if that minimum is no hop away, by a way no higher than its lowest hop. Values are for the settled form unless they say otherwise. H was searched throughout one sphere, of radius 3.5 Å about an O, so its forms lie at different places. At +1 it's a hydroxyl. At −1 it was searched as H⁻ on metal, and separately as a hydroxyl beside two electrons that metals trap within 4.2 Å of the H, and a level takes the lower of those in each method unless it says otherwise. That second search mostly began by drawing two metals together as the O between them made way. It had no learned potential, hops or settling, so how fast its form arises is unknown, and charge 0 wasn't started from it. A formation energy has the Fermi level at the conduction edge, counts O from ½O₂ and H from ½H₂ at rest, and has Kumagai and Oba's correction for a charge's images. A level (q/q′) is the Fermi level at which those charges tie. Levels are counted from the same method's conduction edge in the perfect cell, with its atoms at rest, so a negative one is in the gap and a positive one in the band. That edge is at Γ, from a 2×2×2 mesh. Electrons that spread over more than a quarter of the atoms are the band's, and give no value. Atoms' shares and charges, lengths and harmonic wavenumbers are r²SCAN's. A free energy adds the ideal gas and three modes for each atom that comes or goes, and no other change in the film's vibrations or edges. To see whether the glass itself had relaxed, each full shell's form was undone, with any missing O put back in the best of up to 25 holes. A form one hop away wasn't, and may include such a gain. It's the end of one of the lowest few hops, and others may end lower. In, Ga and Zn count as bonded to O within 2.65, 2.35 and 2.5 Å, and to H within 2.45, 2.2 and 2.25. A bond to O is broken or made if it passes that by 0.15 Å on both sides. Coordinates are in Å from the O, the vacant site, the H or the middle of two H.", "film's_making": "The film is modelled by 7 cubic, periodic and stoichiometric cells of 150 atoms, with no surface and no hydrogen of their own. A learned potential cooled each from a melt, at 30 K/ps from 1,900 to 700 K, at no pressure. Most compositions were cooled more slowly, but those like this one then tend to crystallise. 1 more of this film's cells was dropped for beginning to crystallise. r²SCAN relaxed the cells to zero pressure, though a cube keeps a shear stress of about 1 GPa, and aged them: it put a vacancy (neutral, and +2) or a proton at each O, or a hydride beside each metal atom, relaxed, undid that and relaxed again, and kept any form that was over 0.04 eV lower with no O–O or metal–metal bond. A wider search can still find lower ones. A sputtered or ALD film isn't made so, and its structure may differ.", "known_errors": "At 34 sites r²SCAN's search was repeated with twice the effort and another seed. Of their 60 forms, 49 kept their energy within 0.05 eV. Seven came out lower, by up to 0.4 eV (about 30% of r²SCAN's gap), and four higher, by up to 0.75. Forms in five compositions were relaxed again in cells eight times as large, in r²SCAN at the lower cutoff and with no new search. Some bare vacancies then gave their electrons to the band, and fell by 0.4 to 1.5 eV (30% of r²SCAN's gap or more), so the small cell can hold forms that a film wouldn't. They were all three neutral ones whose filled level lay within 0.3 eV of the conduction edge, three of 13 from there to 0.7, and seven of nine at +1 within 0.6, but none of 13 deeper forms. With electrons kept at the defect, 39 levels moved by 0.05 eV (root mean square; 4% of that gap), and 81 formation energies by 0.06, but 20 others, in which more than five atoms move over 0.5 Å, by 0.18 (15%). At the same structures, 16 r²SCAN levels differed in VASP by 0.04 eV, and 40 formation energies by 0.07 (root mean squares; 3 and 5% of the gap). From each method's conduction edge, 29 levels lay on average 0.57 eV higher in r²SCAN than in the RPA with G₀W₀'s edge, and 0.40 higher in HSE06 (19 and 14% of G₀W₀'s gap). DD-PBE0's and HISS's differed from the RPA's by 2 and 5% of it (root mean squares), though their gaps are 17% wider. Those tests were made before the hydroxyl was searched at −1. With about twice the starts its energy stayed within 0.05 eV at 17 of 24 sites, fell at six, by up to 0.3 eV (about 25% of r²SCAN's gap), and rose at one, by 0.4. A site then also starts from the whole cell's other minima, which lowered about one in eight, by a median of 0.3 eV and up to 1.2. Others may be missed by as much. In cells eight times as large, 20 forms with two electrons trapped beside one H were relaxed again too. Five of the nine whose filled level lay over r²SCAN's conduction edge or within 0.3 eV of it gave them to the band, but none of 11 deeper ones. With their electrons kept, their levels moved by 0.05 eV (root mean square; 3% of r²SCAN's gap). With the hydroxyl, 13 r²SCAN levels differed in VASP by 0.02 eV (2% of the gap), and 11 lay on average 0.57 eV over the RPA's, HSE06's 0.36 over, DD-PBE0's 0.04 under and HISS's 0.06 over (19, 12, 1 and 2% of G₀W₀'s gap). The correction for images puts its whole charge at the H, which by a model of two point charges lowers its level by about 0.02 eV.", "lab_check": "We found no measured thermodynamic level or formation energy of this defect in an amorphous film, so those and their trends with composition are unchecked. r²SCAN and HSE06 make H a shallow donor in crystalline ZnO, In₂O₃ and β-Ga₂O₃, as H or muonium is observed to be, while DD-PBE0 and HISS put its (+1/−1) level 0.3 eV under β-Ga₂O₃'s conduction edge. In dense amorphous InGaZnO₄ each method makes the lowest H⁺ stabler than the lowest H⁻ up to the conduction edge, in all eight cells, and in HSE06 no neutral atom was stable at any of 58 sites, as measured carriers and muons imply. A hydroxyl beside two trapped electrons, which was searched after that check, is stabler than the cell's lowest H⁺ at the edge in one of them in DD-PBE0 and HISS, and in none in r²SCAN or HSE06. With no bar set, H⁻'s filled level there (at the 50 or so sites where it stood out from the valence band) was on average 27% shallower in HSE06 than a measured state that grows with H but may be OH's, and 3 to 6% deeper in HISS and DD-PBE0. Five of hydrogen's harmonic wavenumbers in crystalline ZnO and In₂O₃ were 5.3% from measured ones in r²SCAN (root mean square, with the stretches' anharmonicity taken out), which just misses our bar of 5%. HSE06's gap of amorphous InGaZnO₄ is 21% under measured ones, and DD-PBE0's and HISS's are 8 to 9% over.", "cell": {"atoms": "Ga12 Zn60 O78", "side_Å": 12.29, "film's_density_g/cm³": 5.27}, "site": "cell 7, site 147, an O that was chosen at random, apart from its cell's others", "cell's_gap_eV": {"r²SCAN": 1.29, "HSE06": 2.47, "DD-PBE0": 3.54, "HISS": 3.37, "HSE06, relaxed": 2.52}, "calculated_static_permittivity_in_the_correction": 11.1, "charges": [{"charge": "+1", "starting_structures": "54, of which 10 went to another place or bonding", "hydrogen_is": "a hydroxyl", "hydrogen": [{"nearest_O_Å": 0.993, "next_O_Å": 1.83, "between_those_O_Å": 2.73, "nearest_O's_metals": "Ga at 1.93 Å (4 O), Zn at 2.13 Å (4 O), Zn at 2.19 Å (4 O)", "Bader_charge_e": 0.62}], "from_the_chosen_site_Å": 3.09, "film's_change": {"furthest_move": "O by 0.34 Å"}, "H's_wavenumbers_cm⁻¹": [3216, 1065, 955], "to_add_for_a_free_energy_eV": {"for its H, against 0.05 bar of H₂": {"250 °C": 0.57}}}, {"charge": "0", "searched_without": "any start from the hydroxyl beside trapped electrons, which with one electron may be a form too, and the lowest", "starting_structures": "2, of which 1 trapped their charge elsewhere in the film and 1 gave electrons to the conduction band", "no_form": "r²SCAN found none here, and the hybrids weren't tried."}, {"charge": "−1", "searched_as": "H⁻ on metal", "starting_structures": "45, of which 3 went to another place or bonding and 3 gave electrons to the conduction band", "hydrogen_is": "H on metal", "hydrogen": [{"nearest_O_Å": 2.575, "its_metals": "Zn at 1.61 Å (4 O), Zn at 1.62 Å (3 O)", "Bader_charge_e": -0.44}], "from_the_chosen_site_Å": 2.85, "film's_change": {"furthest_move": "O by 1.81 Å", "move_over_0.5_Å": "5 O and 7 Zn", "bonds_broken": "7 Zn–O", "bonds_made": "1 Ga–O and 7 Zn–O"}, "atoms_within_3.5_Å_xyz": "H 0.00 0.00 0.00; Zn 0.80 -0.37 1.35; Zn -0.43 1.28 -0.89; O -2.05 0.45 -1.50; O -1.02 -0.41 2.48; O 0.53 -2.34 1.28; O 1.07 1.33 -2.15; Zn -2.23 -1.35 -0.93; O 2.74 -0.48 -0.07; Zn 0.65 -0.53 -2.74; O -0.46 -2.08 -1.94; O -0.82 2.98 -0.07; Zn 0.59 -3.06 -0.50; Zn 2.77 1.15 -1.08; O 2.02 0.48 2.56; Zn -1.22 -2.32 2.16; Zn -2.66 0.47 2.11", "H's_wavenumbers_cm⁻¹": [1968, 764, 482], "highest_filled_Kohn–Sham_level_with_over_8%_on_H,_where_near_or_over_the_valence_edge_eV": {"HSE06": -2.29, "HISS": -3.12}}, {"charge": "−1", "searched_as": "a hydroxyl beside two trapped electrons", "starting_structures": "86, of which 24 gave electrons to the conduction band and 12 went to another place or bonding", "hydrogen_is": "a hydroxyl", "hydrogen": [{"nearest_O_Å": 0.975, "next_O_Å": 2.38, "between_those_O_Å": 3.22, "nearest_O's_metals": "Zn at 2.00 Å (4 O), Zn at 2.01 Å (4 O), Zn at 2.04 Å (4 O)", "Bader_charge_e": 0.55}], "trapped_electrons": {"of_the_highest_filled_level": "Zn with 3 O has 20% (and gains 0.51 e), Zn with 3 O has 19% (and gains 0.53 e)", "closest_of_those_metals": "Zn–Zn at 2.43 Å, against 3.17 in the perfect film"}, "from_the_chosen_site_Å": 0.86, "film's_change": {"furthest_move": "O by 1.95 Å", "move_over_0.5_Å": "8 O and 10 Zn", "bonds_broken": "9 Zn–O", "bonds_made": "1 Ga–O and 7 Zn–O"}, "atoms_within_3.5_Å_xyz": "H 0.00 0.00 0.00; O 0.94 0.20 -0.18; Zn -1.64 0.64 1.40; O -1.46 -1.44 1.20; Zn 1.65 0.39 1.68; Zn 1.47 -1.24 -1.48; Zn 0.81 1.97 -1.18; O -0.07 1.17 2.51; Zn -1.45 -2.35 -0.51; Zn -2.33 1.85 -0.59; Zn -1.40 0.22 -2.72; O -0.93 2.04 -2.10; O 0.29 -2.77 -1.33; O 0.43 -0.54 -3.07; O 1.22 -1.14 2.82; Zn -0.21 -2.39 2.34; O -2.42 -1.39 -1.99", "H's_wavenumbers_cm⁻¹": [3515, 920, 719], "trapped_electrons'_Kohn–Sham_level_eV": {"r²SCAN": -0.08, "HSE06": -0.63, "DD-PBE0": -1.53, "HISS": -1.02, "HSE06, relaxed": -0.67}, "of_which_the_images'_correction_in_r²SCAN_eV": 0.11, "relaxed_at_+1,_in_r²SCAN_at_the_lower_cutoff": {"film's_furthest_atom_from_its_first_place_Å": 1.86}}], "stable_charge_at_the_conduction_edge,_before_any_hop": {"r²SCAN": "+1", "HSE06": "+1", "DD-PBE0": "−1", "HISS": "−1", "HSE06, relaxed": "+1"}, "those_methods_agree_on_it": false, "notes": ["In the first form at −1, the film doesn't go back once the defect is undone, but in r²SCAN stays 0.12 eV over where it began.", "In the second form at −1, in r²SCAN, the highest filled level lies over the conduction edge or within 0.3 eV of it, so in a larger cell the band may take its electrons.", "In the second form at −1, the film doesn't go back once the defect is undone, but in r²SCAN stays 0.12 eV over where it began."], "note_on_the_runs": "A run of rough relaxations has up to four, with the time of all and the steps of the longest.", "run_times": ["rough r²SCAN relaxations of a search, in our DFT code, 54 runs (150 to 151 atoms): 65 to 1,868 s each on 4 vCPUs (AMD EPYC, Intel Xeon).", "relaxations with a learned potential, and not DFT, 2 runs (151 atoms): 5 s each on one shared H100.", "r²SCAN relaxation and single point, in our DFT code, 5 runs (150 to 151 atoms): 121 to 341 s each on 8 vCPUs (AMD EPYC, Intel Xeon).", "single points in HSE06, DD-PBE0, HISS, with the search for lower states, in our DFT code, 3 runs (151 atoms): 39 to 59 s each on one H100.", "HSE06 relaxation and single point, in our DFT code, 3 runs (151 atoms): 23 to 29 s each on one H100.", "r²SCAN force constants by finite differences, in our DFT code, 3 runs (151 atoms): 209 to 395 s each on 8 vCPUs (AMD EPYC, Intel Xeon).", "the molecule H₂ in each method, in our DFT code (2 atoms): 46 s on one H200.", "rough r²SCAN relaxations of a search, in our DFT code (150 atoms): 8 s on one H200.", "r²SCAN relaxation and single point, in our DFT code (150 atoms): 10 s on one H200.", "single points in HSE06, DD-PBE0, HISS, with the search for lower states, in our DFT code (150 atoms): 32 s on one H200.", "HSE06 relaxation and single point, in our DFT code (150 atoms): 17 s on one H200.", "single points in r²SCAN, HSE06, DD-PBE0, HISS, with the search for lower states, in our DFT code (150 atoms): 103 s on one H200.", "single points in HSE06, with the search for lower states, in our DFT code (150 atoms): 28 s on one H200."]}